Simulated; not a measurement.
{"series": "Responses to fields and strains: AlN with 8 Mg on cation sites and 8 X on cation sites, in a cell of 48 formula units, as a film at +1% strain", "what_changes": "the element X", "about": "These values are gathered from the members' own records, and the series may have further members that aren't given here. A pair of members is compared in the methods that have both. The methods disagree on it if two put it in opposite orders, each by more than any stated margin, and it's otherwise too close to tell if one is within that margin. Signs are counted likewise. A percentage is null where the mean size is within the margin. Agreement between methods doesn't show that they're right.", "quantities": [{"quantity": "the wurtzite phase's static permittivity along c", "methods_and_checks": ["DFT, for one domain at 0 K, from structures that the learned potential PET-MAD proposed. Each functional has its own relaxations. Against measurements, the static permittivity of stress-free cells in r²SCAN+rVV10 had errors of −35 to +15% (9 values) in AlN and its alloys."], "members": [{"member": "Ti", "r²SCAN+rVV10": 12.19, "r²SCAN": 12.18, "PBEsol": 13.21, "LDA": 12.99}, {"member": "Zr", "r²SCAN+rVV10": 13.45, "r²SCAN": 13.42, "PBEsol": 14.56, "LDA": 14.35}, {"member": "Hf", "r²SCAN+rVV10": 12.59, "r²SCAN": 12.53, "PBEsol": 13.57, "LDA": 13.4}, {"member": "Si", "r²SCAN+rVV10": 9.55, "r²SCAN": 9.58, "PBEsol": 10.27, "LDA": 9.99}], "agreement": {"margin": 0.05, "all methods": {"on_each_member's_sign": {"agree": 4, "disagree": 0}, "on_each_pair's_order": {"agree": 6, "disagree": 0}}, "r²SCAN against r²SCAN+rVV10": {"on_each_member's_sign": {"agree": 4, "disagree": 0}, "on_each_pair's_order": {"agree": 6, "disagree": 0}, "mean_difference": -0.0175, "mean_absolute_difference_as_percent_of_the_mean_size": 0.3, "mean_absolute_difference_in_changes_between_members_as_percent_of_their_mean_size": 2.4}, "PBEsol against r²SCAN+rVV10": {"on_each_member's_sign": {"agree": 4, "disagree": 0}, "on_each_pair's_order": {"agree": 6, "disagree": 0}, "mean_difference": 0.958, "mean_absolute_difference_as_percent_of_the_mean_size": 8.0, "mean_absolute_difference_in_changes_between_members_as_percent_of_their_mean_size": 10.0}, "LDA against r²SCAN+rVV10": {"on_each_member's_sign": {"agree": 4, "disagree": 0}, "on_each_pair's_order": {"agree": 6, "disagree": 0}, "mean_difference": 0.738, "mean_absolute_difference_as_percent_of_the_mean_size": 6.2, "mean_absolute_difference_in_changes_between_members_as_percent_of_their_mean_size": 11.5}}}, {"quantity": "the wurtzite phase's e33, in C/m²", "methods_and_checks": ["DFT, for one domain at 0 K, from structures that the learned potential PET-MAD proposed. Each functional has its own relaxations. Against measurements, the constants e of stress-free cells in r²SCAN+rVV10 had errors of −13 to +24% (14 values) in AlN and its alloys."], "members": [{"member": "Ti", "r²SCAN+rVV10": 2.23, "r²SCAN": 2.14, "PBEsol": 2.34, "LDA": 2.5}, {"member": "Zr", "r²SCAN+rVV10": 2.69, "r²SCAN": 2.61, "PBEsol": 2.86, "LDA": 2.99}, {"member": "Hf", "r²SCAN+rVV10": 2.72, "r²SCAN": 2.62, "PBEsol": 2.84, "LDA": 2.98}, {"member": "Si", "r²SCAN+rVV10": 1.64, "r²SCAN": 1.59, "PBEsol": 1.72, "LDA": 1.79}], "agreement": {"margin": 0.015, "all methods": {"on_each_member's_sign": {"agree": 4, "disagree": 0}, "on_each_pair's_order": {"agree": 5, "disagree": 1}}, "r²SCAN against r²SCAN+rVV10": {"on_each_member's_sign": {"agree": 4, "disagree": 0}, "on_each_pair's_order": {"agree": 5, "disagree": 0, "too_close_to_tell": 1}, "mean_difference": -0.08, "mean_absolute_difference_as_percent_of_the_mean_size": 3.4, "mean_absolute_difference_in_changes_between_members_as_percent_of_their_mean_size": 4.3}, "PBEsol against r²SCAN+rVV10": {"on_each_member's_sign": {"agree": 4, "disagree": 0}, "on_each_pair's_order": {"agree": 5, "disagree": 1}, "mean_difference": 0.12, "mean_absolute_difference_as_percent_of_the_mean_size": 5.2, "mean_absolute_difference_in_changes_between_members_as_percent_of_their_mean_size": 7.6}, "LDA against r²SCAN+rVV10": {"on_each_member's_sign": {"agree": 4, "disagree": 0}, "on_each_pair's_order": {"agree": 5, "disagree": 0, "too_close_to_tell": 1}, "mean_difference": 0.245, "mean_absolute_difference_as_percent_of_the_mean_size": 10.6, "mean_absolute_difference_in_changes_between_members_as_percent_of_their_mean_size": 12.4}}}, {"quantity": "the wurtzite phase's d33 with its plane clamped, in pm/V", "methods_and_checks": ["DFT, for one domain at 0 K, from structures that the learned potential PET-MAD proposed. Each functional has its own relaxations. Against measurements, the constants d of stress-free cells in r²SCAN+rVV10 had errors of −22 to +28% (9 values) in AlN and its alloys."], "members": [{"member": "Ti", "r²SCAN+rVV10": 9.84, "r²SCAN": 9.31, "PBEsol": 11.53, "LDA": 12.1}, {"member": "Zr", "r²SCAN+rVV10": 12.94, "r²SCAN": 12.43, "PBEsol": 15.62, "LDA": 15.75}, {"member": "Hf", "r²SCAN+rVV10": 13.26, "r²SCAN": 12.63, "PBEsol": 15.58, "LDA": 15.88}, {"member": "Si", "r²SCAN+rVV10": 5.12, "r²SCAN": 4.95, "PBEsol": 5.85, "LDA": 5.83}], "agreement": {"margin": 0.05, "all methods": {"on_each_member's_sign": {"agree": 4, "disagree": 0}, "on_each_pair's_order": {"agree": 5, "disagree": 0, "too_close_to_tell": 1}}, "r²SCAN against r²SCAN+rVV10": {"on_each_member's_sign": {"agree": 4, "disagree": 0}, "on_each_pair's_order": {"agree": 6, "disagree": 0}, "mean_difference": -0.46, "mean_absolute_difference_as_percent_of_the_mean_size": 4.5, "mean_absolute_difference_in_changes_between_members_as_percent_of_their_mean_size": 5.1}, "PBEsol against r²SCAN+rVV10": {"on_each_member's_sign": {"agree": 4, "disagree": 0}, "on_each_pair's_order": {"agree": 5, "disagree": 0, "too_close_to_tell": 1}, "mean_difference": 1.85, "mean_absolute_difference_as_percent_of_the_mean_size": 18.0, "mean_absolute_difference_in_changes_between_members_as_percent_of_their_mean_size": 23.5}, "LDA against r²SCAN+rVV10": {"on_each_member's_sign": {"agree": 4, "disagree": 0}, "on_each_pair's_order": {"agree": 6, "disagree": 0}, "mean_difference": 2.1, "mean_absolute_difference_as_percent_of_the_mean_size": 20.4, "mean_absolute_difference_in_changes_between_members_as_percent_of_their_mean_size": 24.2}}}, {"quantity": "the wurtzite phase's thickness coupling kt², in %", "methods_and_checks": ["DFT, for one domain at 0 K, from structures that the learned potential PET-MAD proposed. Each functional has its own relaxations. Against measurements, the coupling of stress-free cells in r²SCAN+rVV10 had errors of −4 to +94% (7 values) in AlN and its alloys."], "members": [{"member": "Ti", "r²SCAN+rVV10": 16.9, "r²SCAN": 15.6, "PBEsol": 18.8, "LDA": 20.8}, {"member": "Zr", "r²SCAN+rVV10": 22.6, "r²SCAN": 21.4, "PBEsol": 25.8, "LDA": 27.1}, {"member": "Hf", "r²SCAN+rVV10": 24.4, "r²SCAN": 23.0, "PBEsol": 26.9, "LDA": 28.5}, {"member": "Si", "r²SCAN+rVV10": 9.0, "r²SCAN": 8.5, "PBEsol": 10.0, "LDA": 10.6}], "agreement": {"margin": 0.15, "all methods": {"on_each_member's_sign": {"agree": 4, "disagree": 0}, "on_each_pair's_order": {"agree": 6, "disagree": 0}}, "r²SCAN against r²SCAN+rVV10": {"on_each_member's_sign": {"agree": 4, "disagree": 0}, "on_each_pair's_order": {"agree": 6, "disagree": 0}, "mean_difference": -1.1, "mean_absolute_difference_as_percent_of_the_mean_size": 6.0, "mean_absolute_difference_in_changes_between_members_as_percent_of_their_mean_size": 5.4}, "PBEsol against r²SCAN+rVV10": {"on_each_member's_sign": {"agree": 4, "disagree": 0}, "on_each_pair's_order": {"agree": 6, "disagree": 0}, "mean_difference": 2.15, "mean_absolute_difference_as_percent_of_the_mean_size": 11.8, "mean_absolute_difference_in_changes_between_members_as_percent_of_their_mean_size": 13.9}, "LDA against r²SCAN+rVV10": {"on_each_member's_sign": {"agree": 4, "disagree": 0}, "on_each_pair's_order": {"agree": 6, "disagree": 0}, "mean_difference": 3.53, "mean_absolute_difference_as_percent_of_the_mean_size": 19.3, "mean_absolute_difference_in_changes_between_members_as_percent_of_their_mean_size": 17.1}}}, {"quantity": "the wurtzite phase's C33, in GPa", "methods_and_checks": ["DFT, for one domain at 0 K, from structures that the learned potential PET-MAD proposed. Each functional has its own relaxations. Against measurements, the stiffness of stress-free cells in r²SCAN+rVV10 had errors of −16 to +14% (19 values) in AlN and its alloys."], "members": [{"member": "Ti", "r²SCAN+rVV10": 227.0, "r²SCAN": 230.0, "PBEsol": 203.0, "LDA": 206.0}, {"member": "Zr", "r²SCAN+rVV10": 208.0, "r²SCAN": 210.0, "PBEsol": 183.0, "LDA": 190.0}, {"member": "Hf", "r²SCAN+rVV10": 205.0, "r²SCAN": 207.0, "PBEsol": 182.0, "LDA": 188.0}, {"member": "Si", "r²SCAN+rVV10": 321.0, "r²SCAN": 321.0, "PBEsol": 294.0, "LDA": 308.0}], "agreement": {"margin": 1.5, "all methods": {"on_each_member's_sign": {"agree": 4, "disagree": 0}, "on_each_pair's_order": {"agree": 5, "disagree": 0, "too_close_to_tell": 1}}, "r²SCAN against r²SCAN+rVV10": {"on_each_member's_sign": {"agree": 4, "disagree": 0}, "on_each_pair's_order": {"agree": 6, "disagree": 0}, "mean_difference": 1.75, "mean_absolute_difference_as_percent_of_the_mean_size": 0.7, "mean_absolute_difference_in_changes_between_members_as_percent_of_their_mean_size": 2.5}, "PBEsol against r²SCAN+rVV10": {"on_each_member's_sign": {"agree": 4, "disagree": 0}, "on_each_pair's_order": {"agree": 5, "disagree": 0, "too_close_to_tell": 1}, "mean_difference": -24.8, "mean_absolute_difference_as_percent_of_the_mean_size": 10.3, "mean_absolute_difference_in_changes_between_members_as_percent_of_their_mean_size": 3.5}, "LDA against r²SCAN+rVV10": {"on_each_member's_sign": {"agree": 4, "disagree": 0}, "on_each_pair's_order": {"agree": 6, "disagree": 0}, "mean_difference": -17.2, "mean_absolute_difference_as_percent_of_the_mean_size": 7.2, "mean_absolute_difference_in_changes_between_members_as_percent_of_their_mean_size": 6.8}}}]}